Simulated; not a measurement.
{"formula": "Ba2VO(PO4)2", "space_group": "C2/c", "property": "effective masses", "method": {"name": "r²SCAN+U without spin–orbit coupling or phonons, as the bare bands' conductivity masses, averaged over each edge's carriers at 300 K", "program": "The DFT code and BoltzTraP2 26.3.1"}, "notes": ["A carrier's mass is the harmonic mean over directions.", "The distance to the next band is the least at one k-point, among the states within 0.1 eV of the edge.", "A density-of-states mass is that of one band with both spins which would hold as many carriers.", "The moments are held in their order, which a real crystal may have lost at 300 K. Another order, even of nearly the same energy, can halve or double a heavy mass.", "Values are capped at 50 mₑ. A heavier mass is only rough, and the interpolation's noise can make it far too light.", "These masses can depend strongly on the U, and with the same U two codes differed by a quarter in one of our tests. Real carriers in such a crystal may hop as small polarons, which are left out.", "Coordinates of k are in the reciprocal axes of the conventional cell.", "The remaining notes are on the crystal's structure and ground state.", "A measured crystal that otherwise matches it is reported with a distortion to a lower symmetry, which the calculated one lacks.", "r²SCAN+U can choose the wrong magnetic order, or give one to a crystal that really has none.", "A U can give moments to a compound with one d electron that really has none, as it does the metal SrVO₃, and VO₂, whose ions really pair."], "caution": "Some of these results are doubtful; see the notes after them.", "structure": {"cell": {"a": 17.633, "b": 5.483, "c": 9.453, "beta": 110.28}, "sites": [["Ba", "8f", 0.1628, 0.0183, 0.3271], ["V", "4e", 0, 0.5655, 0.25], ["P", "8f", 0.1306, 0.4688, 0.5743], ["O", "4e", 0, 0.8626, 0.25], ["O", "8f", 0.0556, 0.401, 0.4351], ["O", "8f", 0.1037, 0.4868, 0.7149], ["O", "8f", 0.1694, 0.29, 0.0582], ["O", "8f", 0.1909, 0.2572, 0.6016]], "relaxed_in": "r²SCAN+U (U = 1 eV on V)", "starting_structure": "a calculated one from the Materials Project"}, "values": {"electron_mass_mₑ": 44, "electron_masses_by_direction_mₑ": {"at 5° from a": 33, "along b": 34, "at 5° from the normal to the ab plane": "over 50"}, "electron_density_of_states_mass_mₑ": 12, "effective_density_of_conduction_states_at_300_K_per_cm3": 1.1e+21, "conduction_bottom_at": "zone-boundary point k = (1, 0, 0)", "distance_to_the_next_conduction_band_of_its_spin_eV": 0.0, "distance_to_the_conduction_bottom_of_the_other_spin_eV": 0.72, "hole_mass_mₑ": 21, "hole_masses_by_direction_mₑ": {"at 2° from c": 7.7, "at 2° from the normal to the bc plane": "over 50", "along b": "over 50"}, "hole_density_of_states_mass_mₑ": 12, "effective_density_of_valence_states_at_300_K_per_cm3": 1.1e+21, "valence_top_at": "Γ", "distance_to_the_next_valence_band_of_its_spin_eV": 0.0, "distance_to_the_valence_top_of_the_other_spin_eV": 1.33}, "ground_state": {"method": "r²SCAN+U", "program": "dft", "energy_above_hull_meV_per_atom": 0, "magnetic_order": "ferromagnetic", "kind_of_order_is_decided_in_this_method": false}, "notes_on_the_results": {"notes": ["Electrons, whose edge lies at the zone-boundary point k = (1, 0, 0): 33.2 mₑ at 5° from a, 34.2 along b and 120 at 5° from the normal to the ab plane, with a harmonic mean of 44.3. Their density-of-states mass, that of one band with both spins which would hold as many carriers as all their valleys do, is 12.4 mₑ. At the edge's own wavevector, the next band of its spin lies 0.03 eV higher. Among the states within 0.1 eV of the edge, that vertical distance falls to zero. The other spin's edge lies about 0.72 eV higher.", "Holes, whose edge lies at Γ: 7.74 mₑ at 2° from c, 110 at 2° from the normal to the bc plane and 620 along b, with a harmonic mean of 21.4. Their density-of-states mass, that of one band with both spins which would hold as many carriers as all their valleys do, is 12.2 mₑ. At the edge's own wavevector, the next band of its spin lies 0.19 eV lower. Among the states within 0.1 eV of the edge, that vertical distance falls to zero. The other spin's edge lies about 1.33 eV lower.", "The gap of these bands, 2.30 eV, is well under HSE06's, 3.96, but HSE06 can overstate the gaps of such compounds, so either may be the nearer.", "The remaining notes are on the crystal's structure and ground state.", "The magnetic order is undecided, since the lowest states are too close to rank with confidence."], "on_the_method": {"known_error": "We have no test on magnets or on bands as narrow as its electrons' and holes', whose masses depend strongly on the functional and the U, and whose real carriers often hop as small polarons."}}, "run_times": {"this_property": ["r²SCAN+U single point with band energies, 6 runs (28 atoms, 120 k-points, spin-polarised): from 23 s (bands at 2 k-points) to 1.8 min (bands at 320 k-points) on 16 vCPUs (AMD EPYC), summing to 7.1 min.", "BoltzTraP2, band interpolation and Boltzmann transport (28 atoms, 4 bands, 456 irreducible k-points): 4 s on 4 vCPUs (AMD EPYC).", "Together these used 1.9 vCPU-hours."]}}